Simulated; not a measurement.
{"series": "Non-metal atoms through monolayer h-BN with a four-atom hole (one N and its three neighbours) whose 6 rim atoms each carry one H", "what_changes": "the atom", "about": "These values are gathered from the members' own records, and the series may have further members that aren't given here. A pair of members is compared in the methods that have both. The methods disagree on it if two put it in opposite orders, each by more than any stated margin, and it's otherwise too close to tell if one is within that margin. Signs are counted likewise. A percentage is null where the mean size is within the margin. Agreement between methods doesn't show that they're right.", "quantities": [{"quantity": "the barrier for one neutral atom to pass through, from where it lands on the upper face (0 where it falls into the opening; a low one can hide a deep trap, as it leaves out the energy to get away), in eV", "methods_and_checks": ["Plane-wave PAW DFT in VASP 6.6.1, on a neutral, free-standing sheet. r²SCAN+rVV10 (in TaS₂ and NbS₂, rev-vdW-DF2) relaxed the minima and paths, which the learned potential PET-MAD-S 1.6 proposed, and the other functionals are single points at its structures. Energies are static, with no zero-point terms. This kind missed its only measured barrier: r²SCAN+rVV10 gives 4.2 eV for H through flat graphene, four times the 1.0 eV that one lab infers for it (Sun et al., arXiv:1912.09220), perhaps of another process. H's binding to graphene is within 3% of a value inferred from its lifetime on graphite, and Si's bond in graphene's vacancy within 4% of its imaged length. Six of seven observed sites or moments are right. The exception is H on h-BN, which is seen on B in a thin film, and here rests unbonded. Nothing is checked for the chalcogenides, or for a barrier at a defect. The search can miss a lower path or minimum. Two random cases that were searched again, harder and from another seed, gave the same within 1 meV, which is too few to say how often. The cell's size is still untested for atoms. The other functionals are at the main one's lattice constant, so part of their spread is strain. In graphene and h-BN, RPBE gains about 0.8 eV for each Å by which the sheet's bonds lengthen in all, which can be most of a low barrier, and rev-vdW-DF2 a third of that. "], "members": [{"member": "H", "note": "The guest is one of the sheet's own elements, so it can fill an empty site, or change places with one of the sheet's atoms. Only its own passage was searched, and such an exchange may be far easier, so no rate is given.", "r²SCAN+rVV10": 0.12, "HSE06+D3(BJ)": 0.18, "rev-vdW-DF2": 0.14, "RPBE+D3(0)": 0.14}, {"member": "B", "note": "From above the atom relaxes as far as it does from below, so no barrier was found on the way in. What holds it back is the depth of its minimum. Another drop stopped further out, at a height of 1.8 Å and 1.7 eV higher in r²SCAN+rVV10, and the hop in from there wasn't climbed. In r²SCAN+rVV10 the opening holds the atom 1.8 eV more tightly than the perfect sheet's face does, so getting away costs more than passing. The guest is one of the sheet's own elements, so it can fill an empty site, or change places with one of the sheet's atoms. Only its own passage was searched, and such an exchange may be far easier, so no rate is given.", "r²SCAN+rVV10": 0.0}, {"member": "C", "note": "From above the atom relaxes as far as it does from below, so no barrier was found on the way in. What holds it back is the depth of its minimum. Another drop stopped further out, at a height of 1.1 Å and 0.7 eV higher in r²SCAN+rVV10, and the hop in from there wasn't climbed. In r²SCAN+rVV10 the opening holds the atom 1.9 eV more tightly than the perfect sheet's face does, so getting away costs more than passing.", "r²SCAN+rVV10": 0.0}, {"member": "N", "note": "From above the atom relaxes as far as it does from below, so no barrier was found on the way in. What holds it back is the depth of its minimum. Another drop stopped further out, at a height of 2.5 Å and 1.4 eV higher in r²SCAN+rVV10, and the hop in from there wasn't climbed. In r²SCAN+rVV10 the opening holds the atom 1.3 eV more tightly than the perfect sheet's face does, so getting away costs more than passing. The guest is one of the sheet's own elements, so it can fill an empty site, or change places with one of the sheet's atoms. Only its own passage was searched, and such an exchange may be far easier, so no rate is given.", "r²SCAN+rVV10": 0.0}, {"member": "O", "note": "There is no barrier to give, as no path gave a reliable top."}, {"member": "F", "note": "The top lies outside the sheet, so the barrier is that of getting off the landing, and not the opening's own. The atom passes that with no covalent bond, and its highest image there lies at about -1.86 eV from the free atom, in r²SCAN+rVV10 on the quicker settings. Another proposed path gave no reliable top, and could be lower. At the top the sheet's bonds are 0.21 Å shorter in all than at the landing. By a fit across our cases, that alone raises RPBE+D3(0)'s value by about 0.2 eV, as the sheet isn't at its own lattice constant, so the spread here isn't that of the fully relaxed methods.", "r²SCAN+rVV10": 0.66, "HSE06+D3(BJ)": 0.62, "rev-vdW-DF2": 0.72, "RPBE+D3(0)": 0.68}, {"member": "Si", "note": "In r²SCAN+rVV10 the top lies 0.4 eV over the free atom, so a landed atom leaves the sheet more easily than it passes, unless leaving has as high a barrier, which wasn't calculated. In r²SCAN+rVV10 the cell's moment is 2 μB at the upper landing and 0 at the top, so the barrier assumes that the spin changes freely on the way. At the top the sheet's bonds are 0.28 Å longer in all than at the landing. By a fit across our cases, that alone lowers RPBE+D3(0)'s value by about 0.2 eV, as the sheet isn't at its own lattice constant, so the spread here isn't that of the fully relaxed methods.", "r²SCAN+rVV10": 1.28, "HSE06+D3(BJ)": 1.24, "rev-vdW-DF2": 1.07, "RPBE+D3(0)": 1.3}, {"member": "P", "note": "In r²SCAN+rVV10 the top lies 1.1 eV over the free atom, so a landed atom leaves the sheet more easily than it passes, unless leaving has as high a barrier, which wasn't calculated. In r²SCAN+rVV10 the cell's moment is 3 μB at the upper landing and 1 at the top, so the barrier assumes that the spin changes freely on the way. At the top the sheet's bonds are 0.49 Å longer in all than at the landing. By a fit across our cases, that alone lowers RPBE+D3(0)'s value by about 0.4 eV, as the sheet isn't at its own lattice constant, so the spread here isn't that of the fully relaxed methods.", "r²SCAN+rVV10": 1.32, "HSE06+D3(BJ)": 1.36, "rev-vdW-DF2": 1.04, "RPBE+D3(0)": 1.26}, {"member": "S", "note": "There is no barrier to give, as no path gave a reliable top."}, {"member": "Cl", "note": "In r²SCAN+rVV10 the top lies 0.4 eV over the free atom, so a landed atom leaves the sheet more easily than it passes, unless leaving has as high a barrier, which wasn't calculated.", "r²SCAN+rVV10": 1.25, "HSE06+D3(BJ)": 1.37, "rev-vdW-DF2": 1.16, "RPBE+D3(0)": 1.25}, {"member": "Se", "note": "In r²SCAN+rVV10 the top lies 0.9 eV over the free atom, so a landed atom leaves the sheet more easily than it passes, unless leaving has as high a barrier, which wasn't calculated. At the top the sheet's bonds are 0.44 Å longer in all than at the landing. By a fit across our cases, that alone lowers RPBE+D3(0)'s value by about 0.4 eV, as the sheet isn't at its own lattice constant, so the spread here isn't that of the fully relaxed methods.", "r²SCAN+rVV10": 1.62, "HSE06+D3(BJ)": 1.69, "rev-vdW-DF2": 1.5, "RPBE+D3(0)": 1.47}, {"member": "Br", "note": "In r²SCAN+rVV10 the top lies 1.1 eV over the free atom, so a landed atom leaves the sheet more easily than it passes, unless leaving has as high a barrier, which wasn't calculated. At the top the sheet's bonds are 0.35 Å longer in all than at the landing. By a fit across our cases, that alone lowers RPBE+D3(0)'s value by about 0.3 eV, as the sheet isn't at its own lattice constant, so the spread here isn't that of the fully relaxed methods.", "r²SCAN+rVV10": 1.79, "HSE06+D3(BJ)": 1.85, "rev-vdW-DF2": 1.69, "RPBE+D3(0)": 1.78}], "agreement": {"margin": 0.1, "all methods": {"on_each_member's_sign": {"agree": 7, "disagree": 0}, "on_each_pair's_order": {"agree": 18, "disagree": 0, "too_close_to_tell": 3}}, "HSE06+D3(BJ) against r²SCAN+rVV10": {"on_each_member's_sign": {"agree": 7, "disagree": 0}, "on_each_pair's_order": {"agree": 18, "disagree": 0, "too_close_to_tell": 3}, "mean_difference": 0.0386, "mean_absolute_difference_as_percent_of_the_mean_size": 5.3, "mean_absolute_difference_in_changes_between_members_as_percent_of_their_mean_size": 10.3}, "rev-vdW-DF2 against r²SCAN+rVV10": {"on_each_member's_sign": {"agree": 7, "disagree": 0}, "on_each_pair's_order": {"agree": 18, "disagree": 0, "too_close_to_tell": 3}, "mean_difference": -0.103, "mean_absolute_difference_as_percent_of_the_mean_size": 10.9, "mean_absolute_difference_in_changes_between_members_as_percent_of_their_mean_size": 21.6}, "RPBE+D3(0) against r²SCAN+rVV10": {"on_each_member's_sign": {"agree": 7, "disagree": 0}, "on_each_pair's_order": {"agree": 18, "disagree": 0, "too_close_to_tell": 3}, "mean_difference": -0.0229, "mean_absolute_difference_as_percent_of_the_mean_size": 3.5, "mean_absolute_difference_in_changes_between_members_as_percent_of_their_mean_size": 10.0}}}, {"quantity": "the atom's binding energy in the deepest minimum that was found at the opening with the sheet's atoms in their places, from the free atom (positive where it binds), in eV", "methods_and_checks": ["Plane-wave PAW DFT in VASP 6.6.1, on a neutral, free-standing sheet. r²SCAN+rVV10 (in TaS₂ and NbS₂, rev-vdW-DF2) relaxed the minima and paths, which the learned potential PET-MAD-S 1.6 proposed, and the other functionals are single points at its structures. Energies are static, with no zero-point terms. This kind missed its only measured barrier: r²SCAN+rVV10 gives 4.2 eV for H through flat graphene, four times the 1.0 eV that one lab infers for it (Sun et al., arXiv:1912.09220), perhaps of another process. H's binding to graphene is within 3% of a value inferred from its lifetime on graphite, and Si's bond in graphene's vacancy within 4% of its imaged length. Six of seven observed sites or moments are right. The exception is H on h-BN, which is seen on B in a thin film, and here rests unbonded. Nothing is checked for the chalcogenides, or for a barrier at a defect. The search can miss a lower path or minimum. Two random cases that were searched again, harder and from another seed, gave the same within 1 meV, which is too few to say how often. The cell's size is still untested for atoms. The other functionals are at the main one's lattice constant, so part of their spread is strain. In graphene and h-BN, RPBE gains about 0.8 eV for each Å by which the sheet's bonds lengthen in all, which can be most of a low barrier, and rev-vdW-DF2 a third of that. "], "members": [{"member": "H", "r²SCAN+rVV10": 0.11, "HSE06+D3(BJ)": 0.03, "rev-vdW-DF2": 0.11, "RPBE+D3(0)": 0.06}, {"member": "B", "note": "In r²SCAN+rVV10 a minimum with an atom of the sheet out of its place lies 2.14 eV deeper.", "r²SCAN+rVV10": 2.48, "HSE06+D3(BJ)": 2.42, "rev-vdW-DF2": 2.44, "RPBE+D3(0)": 2.41}, {"member": "C", "note": "In r²SCAN+rVV10 a minimum with an atom of the sheet out of its place lies 1.39 eV deeper.", "r²SCAN+rVV10": 2.99, "HSE06+D3(BJ)": 3.06, "rev-vdW-DF2": 3.34, "RPBE+D3(0)": 3.18}, {"member": "N", "note": "In r²SCAN+rVV10 a minimum with an atom of the sheet out of its place lies 0.89 eV deeper.", "r²SCAN+rVV10": 1.52, "HSE06+D3(BJ)": 1.58, "rev-vdW-DF2": 1.99, "RPBE+D3(0)": 1.85}, {"member": "O", "note": "In r²SCAN+rVV10 a minimum with an atom of the sheet out of its place lies 0.63 eV deeper.", "r²SCAN+rVV10": 1.91, "HSE06+D3(BJ)": 1.8, "rev-vdW-DF2": 2.25, "RPBE+D3(0)": 1.87}, {"member": "F", "note": "Another proposed path gave no reliable top, and could be lower.", "r²SCAN+rVV10": 2.05, "HSE06+D3(BJ)": 1.63, "rev-vdW-DF2": 2.41, "RPBE+D3(0)": 2.11}, {"member": "Si", "r²SCAN+rVV10": 0.93, "HSE06+D3(BJ)": 0.94, "rev-vdW-DF2": 0.92, "RPBE+D3(0)": 0.81}, {"member": "P", "r²SCAN+rVV10": 0.19, "HSE06+D3(BJ)": 0.21, "rev-vdW-DF2": 0.2, "RPBE+D3(0)": 0.16}, {"member": "S", "r²SCAN+rVV10": 1.14, "HSE06+D3(BJ)": 1.18, "rev-vdW-DF2": 1.36, "RPBE+D3(0)": 1.12}, {"member": "Cl", "r²SCAN+rVV10": 0.9, "HSE06+D3(BJ)": 0.69, "rev-vdW-DF2": 1.03, "RPBE+D3(0)": 0.94}, {"member": "Se", "r²SCAN+rVV10": 0.72, "HSE06+D3(BJ)": 0.74, "rev-vdW-DF2": 0.92, "RPBE+D3(0)": 0.68}, {"member": "Br", "r²SCAN+rVV10": 0.71, "HSE06+D3(BJ)": 0.56, "rev-vdW-DF2": 0.8, "RPBE+D3(0)": 0.71}], "agreement": {"margin": 0.1, "all methods": {"on_each_member's_sign": {"agree": 11, "disagree": 0, "too_close_to_tell": 1}, "on_each_pair's_order": {"agree": 56, "disagree": 2, "too_close_to_tell": 8}}, "HSE06+D3(BJ) against r²SCAN+rVV10": {"on_each_member's_sign": {"agree": 11, "disagree": 0, "too_close_to_tell": 1}, "on_each_pair's_order": {"agree": 60, "disagree": 1, "too_close_to_tell": 5}, "mean_difference": -0.0675, "mean_absolute_difference_as_percent_of_the_mean_size": 8.0, "mean_absolute_difference_in_changes_between_members_as_percent_of_their_mean_size": 14.6}, "rev-vdW-DF2 against r²SCAN+rVV10": {"on_each_member's_sign": {"agree": 12, "disagree": 0}, "on_each_pair's_order": {"agree": 61, "disagree": 0, "too_close_to_tell": 5}, "mean_difference": 0.177, "mean_absolute_difference_as_percent_of_the_mean_size": 14.2, "mean_absolute_difference_in_changes_between_members_as_percent_of_their_mean_size": 19.4}, "RPBE+D3(0) against r²SCAN+rVV10": {"on_each_member's_sign": {"agree": 11, "disagree": 0, "too_close_to_tell": 1}, "on_each_pair's_order": {"agree": 61, "disagree": 0, "too_close_to_tell": 5}, "mean_difference": 0.0208, "mean_absolute_difference_as_percent_of_the_mean_size": 6.3, "mean_absolute_difference_in_changes_between_members_as_percent_of_their_mean_size": 12.3}}}]}